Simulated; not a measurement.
{"formula": "Yb(IO3)3·2H2O", "space_group": "P-1", "property": "Bader charges", "method": {"name": "r²SCAN+rVV10, with Bader's analysis of the density", "program": "our DFT code", "known_error": "In our tests on over 100 crystals, our DFT code's and VASP's mean charges of an element differed by 0.01 e in the median, and by about 0.3 e at most, in perchlorates, where our DFT code's match a calculation with all the electrons."}, "notes": ["Sites are numbered by element in the order of the structure's list, and are given only where an element's atoms differ by 0.05 e or more.", "A Bader charge is not an oxidation state: in a salt it's usually smaller, and in an alloy it also counts how the atoms share the space.", "Our own script averages the atoms' charges, and gives any maximum of the density on a bond between two like atoms of a non-metal or metalloid to those atoms.", "The values leave out spin–orbit coupling.", "The remaining notes are on the crystal's structure and ground state.", "r²SCAN binds trivalent Yb too weakly, by about 0.6 eV for each Yb atom beyond its usual error, and divalent YbCl₂ by 0.4, in our tests against measurement. It also puts Yb's filled 4f levels too high, which narrows the gap of a compound of divalent Yb or closes it.", "Beside the open 4f shell of trivalent Ce, Eu or Yb, the gap in r²SCAN+rVV10 usually opens at the 4f levels, and was 4 to 8 times too narrow in our tests on five oxides.", "With spin–orbit coupling a gap in r²SCAN+rVV10 is usually too narrow, so it needn't be nearer the real one than the gap without.", "r²SCAN+rVV10 can choose the wrong magnetic order, or give one to a crystal that really has none."], "caution": "The crystal's structure or ground state is in some doubt; see the notes after the results.", "structure": {"cell": {"a": 6.934, "b": 7.086, "c": 10.423, "alpha": 94.25, "beta": 104.67, "gamma": 109.5}, "sites": [["Yb", "2i", 0.109, 0.413, 0.2886], ["H", "2i", 0.1218, 0.256, 0.9004], ["H", "2i", 0.1968, 0.0721, 0.8918], ["H", "2i", 0.1777, 0.0287, 0.3133], ["H", "2i", 0.2882, 0.0943, 0.202], ["I", "2i", 0.2794, 0.725, 0.0384], ["I", "2i", 0.2804, 0.3554, 0.6655], ["I", "2i", 0.3117, 0.8489, 0.5706], ["O", "2i", 0.0819, 0.628, 0.1288], ["O", "2i", 0.0883, 0.8546, 0.6302], ["O", "2i", 0.1026, 0.804, 0.9114], ["O", "2i", 0.1478, 0.7354, 0.3965], ["O", "2i", 0.226, 0.1411, 0.2671], ["O", "2i", 0.2271, 0.5629, 0.7479], ["O", "2i", 0.2434, 0.2194, 0.8937], ["O", "2i", 0.2894, 0.468, 0.5138], ["O", "2i", 0.3905, 0.1114, 0.5408], ["O", "2i", 0.4386, 0.9702, 0.1417], ["O", "2i", 0.4336, 0.5476, 0.2455]], "relaxed_in": "r²SCAN+rVV10", "starting_structure": "a measured one from the Crystallography Open Database"}, "values": {"mean_charges_e": {"Yb": 2.28, "H": 0.63, "I": 2.72, "O": -1.18}, "charges_of_unlike_sites_e": {"I1": 2.69, "I2": 2.76, "I3": 2.72, "O1": -1.17, "O2": -1.17, "O3": -1.16, "O4": -1.17, "O5": -1.25, "O6": -1.18, "O7": -1.24, "O8": -1.18, "O9": -1.14, "O10": -1.12, "O11": -1.18}, "mean_basin_volumes_Å3": {"Yb": 11.8, "H": 1.9, "I": 15.8, "O": 14.8}}, "ground_state": {"method": "r²SCAN+rVV10", "program": "our DFT code", "energy_above_hull_meV_per_atom": 0, "magnetic_order": "ferromagnetic", "kind_of_order_is_decided_in_this_method": false}, "notes_on_the_results": {"notes": ["The remaining notes are on the crystal's structure and ground state.", "The magnetic order is undecided, since the lowest states are too close to rank with confidence.", "The ground state's band edges weren't searched for again with spin–orbit coupling, so its gap with that may be too wide."]}, "run_times": {"this_property": ["Our DFT code, r²SCAN+rVV10 single point with Bader charges (38 atoms, 90 k-points, spin-polarised): 5.2 min on 16 vCPUs (AMD EPYC)."]}}